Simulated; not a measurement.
{"formula": "SrZrO3", "space_group": "Pnma", "property": "point defect", "of": {"defect": "interstitial H"}, "method": {"name": "r²SCAN supercell at one k-point, searched from several starting structures in PBEsol, corrected for its size, and set against HSE06's band edges, with the energies of the states that are stable or nearly so from a larger supercell of 200 atoms", "program": "VASP 6.6.1, with our DFT code for the band edges and the permittivity, and pydefect 0.10.1 for the correction", "known_error": "Hydrogen's levels were 0.07 eV from measured ones on average in eight semiconductors, though in wide gaps it came out deep where a shallow state is also seen; formation energies were 0.5 eV off for Schottky and Frenkel pairs, nearly all in halides, and a like calculation of neutral oxygen vacancies was 0.8 eV off; those tests had no larger supercell."}, "notes": ["Charges from +1 to −1 were calculated, in a supercell of 80 atoms whose images lie 11.6 Å apart. There, at one mean-value k-point, away from Γ, VASP relaxed 22 defect structures with PBEsol, and then, with r²SCAN, the best at each charge that the defect held. A relaxation stops, often at its first step in the second functional, once it is predicted to gain under 4 meV more in the first or 8 meV in the second, and that gain is counted. One that runs out of steps may have up to 50 meV left. The size correction (after Kumagai and Oba) uses a static permittivity of 33 to 38 by axis.", "Only its likeliest places were calculated, so a lower one may have been missed. Only the nearest neighbours are listed, so longer bonds may be left out. HSE06 often makes so wide a gap too narrow, by a few tenths of an eV or, in the widest, by over 2 eV, so levels may lie further from one edge or both than is given, and one just inside the true gap may be missed. The edges' error also passes into the formation energies of charged states, and of those with a shallow or localised carrier.", "The remaining notes are on the crystal's structure and ground state.", "The gap in r²SCAN is typically 20 to 30% too narrow, by our tests."], "caution": "Some of these results are doubtful; see the notes after them.", "structure": {"cell": {"a": 5.839, "b": 8.209, "c": 5.794}, "sites": [["Sr", "4c", 0.0303, 0.25, 0.4933], ["Zr", "4a", 0, 0, 0], ["O", "4c", 0.4814, 0.25, 0.5744], ["O", "8d", 0.2147, 0.5393, 0.7145]], "relaxed_in": "r²SCAN", "starting_structure": "a measured one from the Crystallography Open Database"}, "values": {"host_band_gap_eV": 5.31, "stable_charges": [1, -1], "transition_levels": [{"charges": "+1/-1", "above_valence_band_eV": 4.1, "below_conduction_band_eV": 1.22}], "formation_energy_with_fermi_level_at_valence_band_top_eV": {"+1": -1.84, "-1": 6.35}, "formation_energy_with_fermi_level_in_mid_gap_eV": 0.81, "growth_for_these_energies": {"favours_the_defect": "most", "chemical_potentials_from_elements_at_0_K_eV": {"H": -0.71}, "in_equilibrium_with": ["H₂ gas at 1000 K and 1 bar"]}}, "ground_state": {"method": "r²SCAN", "program": "our DFT code", "energy_above_hull_meV_per_atom": 0, "magnetic_order": "none"}, "notes_on_the_results": {"notes": ["Aligned by the mean electrostatic potential, HSE06's valence-band top lies 0.74 eV below r²SCAN's, and its conduction-band bottom 0.29 eV above r²SCAN's, whose gap is 4.28 eV with the supercell's settings. Unless it is said below, a deep level stays put while those edges move, so its depth changes by that edge's shift.", "With r²SCAN, VASP also relaxed the states that are stable or nearly so in a larger supercell, of 200 atoms whose images lie 15.4 Å apart, and corrected them likewise. That changed their energies by +0.01 eV at +1, +0.01 eV at 0 and +0.06 eV at −1. The results include those changes, while the structures and any other state's energy are the first cell's. Counting from the valence-band top, the first cell alone gave (+1/−1) at 4.07 eV.", "The level (+1/−1) takes more than one electron at once (negative U), and there the charge 0 lies 1.20 eV higher with its electron self-trapped (and its self-interaction taken out).", "At a charge of +1, it has 1 O at 0.99 Å. At a charge of −1, it has 2 Zr at 2.11 Å, 3 O at 2.19 to 2.32 Å and 2 Sr at 2.34 to 2.51 Å, and one O atom has moved 0.7 Å away from it.", "These further numbers aren't settled. The distortion that traps the electron costs 0.61 eV, so that its light would peak at 4.69 eV.", "With the Fermi level at the valence-band top, the formation energy is 3.46 eV at a charge of 0. By these runs that charge is never stable.", "H₂ is taken as no richer than at 1000 K and 1 bar, and all else is at 0 K. Steam and hydrogen's other gaseous compounds are counted only as solids at 0 K, so in a crystal that hydrogen reduces easily the true formation energy is higher. With the Fermi level less than 1.84 eV above the valence-band top its energy is below zero, so it would form until it had pushed the Fermi level back."]}, "run_times": {"this_property": ["Our DFT code, r²SCAN single point (20 atoms, 36 k-points): 6 s on 4 vCPUs (Intel Xeon 6975P-C).", "Our DFT code, HSE06 single point with band energies (20 atoms, 24 k-points, bands at 7 k-points): 3.4 min on 16 vCPUs (Intel Xeon).", "Our DFT code, r²SCAN single point with band energies (20 atoms, 64 k-points, bands at 4 k-points): 8 s on 4 vCPUs (AMD EPYC 9R45).", "Our DFT code, r²SCAN DFPT Γ-point phonons, permittivity and Born charges with their ground state (20 atoms, 36 k-points, further k-points of its own for the field's response): 36 s on 16 vCPUs (Intel Xeon).", "pydefect, finite-size charge corrections, 27 runs: 2 to 3 s each on 4 vCPUs, summing to 60 s.", "Its runs, timed or not, include those on the perfect crystal, and any on an element, but not those behind its hull of competing phases."]}}